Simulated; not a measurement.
{"formula": "LaPd2Au10", "space_group": "Fmmm", "property": "optical response and colour of a metal", "method": {"name": "r²SCAN", "program": "dft", "known_error": "In our tests on 21 metals, its reflectance near 633 nm missed the measured one by 4 percentage points in the median, but by 19 to 28 in copper, TiN and AuAl₂, and in an earlier test by 38 in VN."}, "notes": ["The spectrum is that of independent particles, without local fields or spin–orbit coupling. The free electrons' damping isn't calculated, but taken as 0.1 eV. The transitions between bands are smeared by 0.1 eV, and their lifetimes, which would smooth peaks and dips, are left out.", "A reflectance is a flat surface's at normal incidence, and the colour is that of its mirror reflection in daylight. They and ε are means over polarisations. The film is free-standing and has that mean ε, and the sunlight is AM1.5G. The sphere is far smaller than the wavelength, and a value for a range is a mean over photon energy.", "r²SCAN puts the filled d bands of Au too high, so any transitions from them begin too low, in a true metal by some tenths of an eV. r²SCAN misplaces the f levels of La, so the transitions from or to them are unreliable.", "The lowest plasmon is taken as the first energy at which ε₁ rises through zero with an ε₂ under 2, or under 5 if that zero is sharp."], "structure": {"cell": {"a": 5.635, "b": 12.921, "c": 13.48}, "sites": [["La", "4a", 0, 0, 0], ["Pd", "8e", 0.25, 0.25, 0], ["Au", "8d", 0.25, 0, 0.25], ["Au", "16m", 0, 0.109, 0.3935], ["Au", "16m", 0, 0.1759, 0.1674]], "relaxed_in": "r²SCAN", "starting_structure": "a calculated one from the Alexandria database"}, "values": {"unscreened_plasma_energy_of_free_electrons_eV": 4.42, "least_unscreened_plasma_energy_over_polarisations_eV": 3.52, "polarisation_of_plasmon_and_onset": "along c", "lowest_plasmon_eV": null, "interband_onset_eV": null, "reflectance_percent": {"450 nm": 52, "550 nm": 57, "633 nm": 58, "650 nm": 59}, "permittivity_at_633_nm": {"ε1": -5.1, "ε2": 18}, "interband_ε2": {"0.5 eV": 70, "0.75 eV": 61, "1 eV": 38, "1.25 eV": 26, "1.5 eV": 20, "2 eV": 18, "3 eV": 11, "5 eV": 5.5}, "plasmonic_quality_−ε1/ε2_at_633_nm": 0.28, "colour_CIELAB": {"L*": 80, "a*": 0, "b*": 4, "C*": 4}, "sunlight_absorbed_by_an_opaque_piece_percent": 36, "daylight_through_a_10_nm_film_percent": 26, "width_of_hyperbolic_range_eV": 0.0, "absorption_of_a_small_sphere_in_water_um2_per_um3": {"400 to 700 nm": 19, "700 to 1350 nm": 5.0}, "mean_interband_ε2_from_800_to_2500_nm": 41}, "ground_state": {"method": "r²SCAN", "program": "dft", "energy_above_hull_meV_per_atom": 19, "magnetic_order": "none"}, "notes_on_the_results": {"notes": ["The free electrons' plasma energy is 4.42 eV (3.5 along a, 4.6 along b and 5.0 along c). The plasmon is given for light polarised along c, where the crystal conducts best. That polarisation's ε₁ first rises through zero at 6.88 eV, but with an ε₂ of 3.0 that is too damped to count as a plasmon. With such a loss a zero counts only if its width is under a fifth of its energy, and this one's width is 2.78 eV. That polarisation has no plasmon up to 24 eV.", "For light polarised along c, the ε₂ of the transitions between bands is already over 1 at 0.3 eV, the lowest energy that is looked at, so no onset is given.", "At 633 nm, depending on the polarisation, it reflects 62% along a, 54% along b and 58% along c, a contrast of 7 points by the unrounded values.", "The absorption of a small sphere of it in water has no strong, clear peak between 0.5 and 5 eV, but rises to 86 μm² per μm³ by 5 eV. The sphere's plasmon needs ε₁ near −3.5 and a small ε₂.", "From 1.56 eV to 1.81 eV, ε₁ is negative for one polarisation and positive for another, and that is the widest of several such stretches. But to count as hyperbolic it has to be larger in size than ε₂ in both, and no such range is 0.05 eV wide. Within that stretch it comes nearest at 1.72 eV, where ε is 2.8 + 27i along a, −8.1 + 15i along b and −9.9 + 15i along c."]}, "run_times": {"this_property": ["r²SCAN single point with independent-particle optics (13 atoms, 256 k-points, 128-point k-mesh for the optics, 214 bands, k·p interpolation between the k-points): 3.8 min on 4 vCPUs (Intel Xeon)."]}}